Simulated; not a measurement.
{"formula": "Sr3Co2Ni4P6", "space_group": "Immm", "property": "magnetic ground state among collinear orders", "method": {"name": "r²SCAN", "program": "dft", "known_error": "On metals of V to Ni other than oxides and halides in our tests, it told rightly whether a magnet has a net moment or is an antiferromagnet in 82 of 96, made strong magnets' net moments 14% too large on average, and gave moments to 13 of 22 that have no magnetic order. Its competing phases and elements may have used any of our builds. Put on one zero, their energies agreed within 0.13 meV per atom in nine of ten, but about one magnetic run in fifty ended in another state."}, "notes": ["The moments are spins alone, and a site's is that within a sphere whose radius is about 0.4 of its atom's shortest bond.", "r²SCAN puts the magnetic metals Cr, Fe and Co too low in energy beside many of their compounds, so one that has been made can seem unstable, most of all where that element is among its competing phases.", "Plain r²SCAN's moments in the antiferromagnetic metals that we tested were about right where the measured ones are large, but 1 to 2 μB too high where those are about 2 μB or less. Plain r²SCAN also gives moments, small or large, to many metals that have no magnetic order."], "caution": "Some of these results are doubtful; see the notes after them.", "structure": {"cell": {"a": 3.836, "b": 11.365, "c": 11.509}, "sites": [["Sr", "2a", 0, 0, 0], ["Sr", "4i", 0, 0, 0.3321], ["Co", "4h", 0, 0.2486, 0.5], ["Ni", "8l", 0, 0.2507, 0.1661], ["P", "4g", 0, 0.3509, 0], ["P", "8l", 0, 0.3491, 0.3358]], "relaxed_in": "r²SCAN", "starting_structure": "a calculated one, made by putting other elements into a structure from the Materials Project or the Crystallography Open Database and relaxing it with the learned potential PET-OMat"}, "values": {"magnetic_order": "antiferromagnetic", "kind_of_order_is_decided_in_this_method": true, "net_moment_μB_per_formula_unit": 0.0, "site_moments_μB": {"Co": [1.11, -1.11], "Ni": [0.15, -0.15]}, "list_of_orders": [{"order": "the ground state's order (spins opposed in none of the Co–Co pairs at 3.83 Å, none at 5.67 Å, none at 5.75 Å and all at 6.05 Å)", "energy_meV_per_magnetic_atom": -19.5}, {"order": "spins opposed in none of the Co–Co pairs at 3.83 Å, none at 5.67 Å, all at 5.75 Å and half at 6.05 Å", "energy_meV_per_magnetic_atom": -17.9}, {"order": "spins opposed in none of the Co–Co pairs at 3.83 Å, all at 5.67 Å, none at 5.75 Å and half at 6.05 Å", "energy_meV_per_magnetic_atom": -14.9}, {"order": "spins opposed in none of the Co–Co pairs at 3.83 Å, all at 5.67 Å, all at 5.75 Å and all at 6.05 Å", "energy_meV_per_magnetic_atom": -8.7}, {"order": "spins opposed in all of the Co–Co pairs at 3.83 Å, all at 5.67 Å, none at 5.75 Å and half at 6.05 Å", "energy_meV_per_magnetic_atom": 0.0}, {"order": "parallel spins", "energy_meV_per_magnetic_atom": 0}]}, "ground_state": {"method": "r²SCAN", "program": "dft", "energy_above_hull_meV_per_atom": 10}, "notes_on_the_results": {"notes": ["By their coarse meshes of k-points, the list's energies can be several meV off.", "Spins are parallel out to 5.71 Å, and opposed in all of the Co–Co pairs at 6.07 Å and in none at 6.83 Å. The spins form alternating (001) layers, 5.8 Å apart.", "This is the lowest state found from 11 collinear starts. The list's distances and energies, per Co, are from rougher runs with fewer k-points, on the structure relaxed from parallel spins. With the two compared states relaxed and with the full k-points, this state lies 26 meV per Co below parallel spins. The list leaves out further states, from +3.1 up."]}}